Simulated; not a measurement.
{"formula": "Na2Lu2B2TeO10", "space_group": "P2_1/c", "property": "band gap", "method": {"name": "HSE06, without phonons or spin–orbit coupling, but for the values that name the coupling", "program": "dft", "known_error": "In our tests on crystals other than halides to which it gave 4 to 6 eV, HSE06 missed 14 measured band gaps by 0.4 eV on average, nearly always too narrow, and 28 edges of absorption by as much, either way."}, "notes": ["The change that spin–orbit coupling makes to the gap is from HSE06 made self-consistent with it.", "Coordinates of k are in the reciprocal axes of the conventional cell."], "values": {"band_gap_eV": 5.03, "gap_type": "indirect", "valence_top_at": "zone-boundary point k = (0, 0.5, 0.5)", "conduction_bottom_at": "Γ", "least_direct_gap_eV": 5.08, "least_direct_gap_at": "Γ", "band_gap_with_spin_orbit_eV": 5.02, "least_direct_gap_with_spin_orbit_eV": 5.08}, "structure": {"cell": {"a": 6.245, "b": 9.818, "c": 6.652, "beta": 103.54}, "sites": [["Na", "4e", 0.4158, 0.1109, 0.8307], ["Lu", "4e", 0.1265, 0.6663, 0.0225], ["B", "4e", 0.3378, 0.1, 0.3727], ["Te", "2a", 0, 0, 0], ["O", "4e", 0.0041, 0.1519, 0.8211], ["O", "4e", 0.1628, 0.6166, 0.3623], ["O", "4e", 0.1964, 0.0612, 0.4911], ["O", "4e", 0.2919, 0.063, 0.1616], ["O", "4e", 0.4774, 0.6718, 0.0516]], "relaxed_in": "r²SCAN", "starting_structure": "a measured one from the Crystallography Open Database"}, "ground_state": {"method": "r²SCAN", "program": "dft", "energy_above_hull_meV_per_atom": 0, "band_gap_eV": 3.84, "band_gap_with_spin_orbit_eV": 3.77, "magnetic_order": "none"}, "run_times": {"this_property": ["HSE06 single point with band energies, 2 runs (34 atoms, 12 k-points): 26 s (bands at 2 k-points) and 38 s (bands at 9 k-points) on 16 vCPUs (AMD EPYC).", "HSE06+SOC single point with band energies (34 atoms, 12 k-points, bands at 2 k-points): 2.0 min on 32 vCPUs (AMD EPYC).", "Together these used 80 vCPU-minutes."]}}